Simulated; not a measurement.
{"property": "hyperfine couplings of a paramagnetic defect, as ESR and ENDOR would see them", "host": "wurtzite GaN", "formula": "GaN", "defect": "Mg on a site of Ga next to P on a site of N", "symbol": "Mg_Ga–P_N", "charge": 0, "spin_S": "1/2", "method": "Every coupling is calculated by DFT, and not measured, in the plane-wave PAW program VASP 6.6.1 (a patched build), with the tensors as in Szász, Hornos, Marsman and Gali (Phys. Rev. B 88, 075202). Each is under its method's name: the screened hybrid HSE06; DD-PBE0, an unscreened hybrid with a share of 1/ε∞ = 0.184 of exact exchange (with ε∞ from r²SCAN in our DFT code); the meta-GGA r²SCAN; or the GGA PBEsol. With less exact exchange a trapped carrier tends to spread further. The cell has 156 sites, on r²SCAN's lattice from our DFT code, with the Γ point alone, a cutoff of 405 eV and the PAW files Ga_d_GW, Mg_pv, N and P_GW. The starting structure and the spin came from an earlier search over sites, shapes and spins, in r²SCAN and HSE06 in our DFT code. HSE06 relaxed it at that spin, aiming at forces under 0.05 eV/Å. Each method was then made self-consistent at that one structure and spin, from HSE06's orbitals. To show the one k-point's error, which is probably smaller in the hybrids, PBEsol was also run on a 2×2×2 Monkhorst–Pack mesh. The contact term includes VASP's perturbative term for the core's polarisation at N, which VASP finds with a GGA's potential in every method. It leaves out the frozen core's polarisation at Ga, Mg and P. The calculation is scalar-relativistic, with no spin–orbit coupling, and so has no g shift and no orbital term. It has no vibrations either. Nuclear spins, moments and abundances are from EasySpin's table, after Stone (IAEA INDC(NDS)-0658 and 0650).", "lab_check": "For nuclei other than transition-metal guests' own, the method passed its check against 73 measured couplings of 45 centres: HSE06's median error in a coupling's size was 7%, with 65 within 30%. DD-PBE0's was 7%, r²SCAN's 10% and PBEsol's 19%. HSE06's median error in 16 measured quadrupole couplings' sizes was 8%, and 58 of 71 centres had the point group of their source's model. Signs weren't checked, and many of the measured values were read from abstracts or from others' tables. Another 8 measured centres have no finished calculation.", "known_error": "In tests in HSE06 on a few centres, the largest coupling of the atom with the most spin changed by up to 7% in a cell twice as large (5 centres, in SiC, AlN, Si₃N₄ and HfO₂), by up to 3% with a higher cutoff and finer grids (9 centres), and by under 1% when relaxed further (10). In the first two of those tests, weaker couplings changed by up to 11% and 6%. All of those were at the Γ point. For five more centres in smaller cells of InGaZnO₄, In₂O₃ and ZnO, three of them at a mean-value point, the higher cutoff and finer grids changed none by over 4%. In narrower gaps the spin reaches further, and the errors are larger: for Se⁺ in Si, in PBEsol, 512 sites on a mesh changed the nearest Si's coupling by about 20%, and a weaker one by over a factor of two. Each PAW file was tested on a few small radicals or free ions, against all-electron X2C in PySCF in the same functional, with the coupling's operator by our own code. Each isotope below has VASP's error in a for the worst test with s-like spin, and for the worst with pure p or d spin, whose a comes from polarisation alone, where there was such a test. Those errors are percentages of the all-electron HSE06 value, and a positive one lies on the side away from zero. With p or d spin, much of r²SCAN's and PBEsol's difference from HSE06 in a is this error in the core's treatment, so b and the atoms' spins compare the functionals more fairly. The field gradients weren't tested in that way. Quadrupole couplings of B, Zn, Ga, Ge and In may be somewhat off. Searching 61 defects again, with three times the random moves, found a lower state at 7 of their 183 stable charges (4%).", "definitions": "Couplings are for H = S·A·I, with the state's whole spin S, and include the sign of the isotope's magnetic moment. The isotropic part a is the contact term. The axial part b is half of the dipolar principal value of largest size, so an axial tensor has a + 2b along its axis and a − b across it. At g = 2, 28.0 MHz splits a line by 1 mT. Vzz is the electric field gradient's principal value of largest size, and η is |Vxx − Vyy|/|Vzz|. In the methods other than HSE06, b and Vzz are from the principal values whose axes lie nearest to HSE06's. An atom's spin is the net spin, in electrons, of all the space that is nearer to it than to any other atom, so a vacancy's is shared among its neighbours. The parts by angular momentum are those within its PAW sphere, which misses much of a diffuse orbital and can take in some of a neighbour's. Places are in Å from the defect's middle. They and the axes are in the Cartesian frame of the primitive cell below. A small v is a vacancy.", "structure_in_HSE06": {"in_words": "One Mg lies 0.59 Å from a 4-fold site of Ga, with 4 N at 1.99 to 2.56 Å and 1 P at 2.49 Å. One P lies on a 4-fold site of N, with 3 Ga at 2.23 Å and 1 Mg at 2.49 Å. Those two atoms are 2.49 Å apart.", "atoms_as_element_x_y_z_spin": ["Mg 0.00 0.00 -1.24 0.05", "P 0.00 0.00 1.24 0.55", "N 1.72 -0.99 -1.36 0.06", "N -1.72 -0.99 -1.36 0.06", "N 0.00 1.99 -1.35 0.06", "Ga 0.00 2.10 1.98 0.01", "Ga -1.83 -1.05 1.98 0.01", "Ga 1.82 -1.05 1.98 0.01", "N 0.01 0.00 -3.81 0.00"]}, "spin_on_all_atoms_by_element": {"HSE06": {"Ga": 0.04, "Mg": 0.06, "N": 0.36, "P": 0.55}, "DD-PBE0": {"Ga": 0.04, "Mg": 0.05, "N": 0.38, "P": 0.53}, "r²SCAN": {"Ga": 0.03, "Mg": 0.05, "N": 0.43, "P": 0.49}, "PBEsol": {"Ga": 0.06, "Mg": 0.04, "N": 0.47, "P": 0.43}, "PBEsol on the mesh": {"Ga": 0.06, "Mg": 0.05, "N": 0.45, "P": 0.45}}, "isotopes": {"³¹P": {"I": "1/2", "γ/2π_MHz/T": 17.251, "natural_abundance_percent": 100.0, "tests_on_radicals": {"with s-like spin": {"all_electron_a_in_HSE06_MHz": 1159, "VASP's_error_percent": {"HSE06": 2, "r²SCAN": -4, "PBEsol": 3}}, "with pure p spin": {"all_electron_a_in_HSE06_MHz": 131, "VASP's_error_percent": {"HSE06": 14, "r²SCAN": -21, "PBEsol": 31}}, "VASP's_error_in_b_in_HSE06_percent": -1}}, "²⁵Mg": {"I": "5/2", "γ/2π_MHz/T": -2.608, "Q_barn": 0.199, "natural_abundance_percent": 10.0, "tests_on_radicals": {"with s-like spin": {"all_electron_a_in_HSE06_MHz": -177, "VASP's_error_percent": {"HSE06": 0, "r²SCAN": -6, "PBEsol": 0}}, "VASP's_error_in_b_in_HSE06_percent": 1}}, "⁶⁹Ga": {"I": "3/2", "γ/2π_MHz/T": 10.248, "Q_barn": 0.171, "natural_abundance_percent": 60.108, "tests_on_radicals": {"with s-like spin": {"all_electron_a_in_HSE06_MHz": 1783, "VASP's_error_percent": {"HSE06": -1, "r²SCAN": -3, "PBEsol": 0}}, "with pure p spin": {"all_electron_a_in_HSE06_MHz": -310, "VASP's_error_percent": {"HSE06": 22, "r²SCAN": 31, "PBEsol": 5}}, "VASP's_error_in_b_in_HSE06_percent": -2}}, "¹⁴N": {"I": "1", "γ/2π_MHz/T": 3.078, "Q_barn": 0.02044, "natural_abundance_percent": 99.632, "tests_on_radicals": {"with s-like spin": {"all_electron_a_in_HSE06_MHz": 127, "VASP's_error_percent": {"HSE06": 2, "r²SCAN": 13, "PBEsol": 5}}, "with pure p spin": {"all_electron_a_in_HSE06_MHz": 26.2, "VASP's_error_percent": {"HSE06": 6, "r²SCAN": 67, "PBEsol": 22}}, "VASP's_error_in_b_in_HSE06_percent": 3}}}, "about_the_shells": "No symmetry was imposed on the runs. The approximate point group has those of the crystal's operations that keep the nearby atoms within 0.07 Å (0.2 Å in a flexible network, if its bonds match), and the main spins and their couplings within 15%, in HSE06 or on a mesh if one was run. Spins and tensors are averaged over it, since the supercell and its k-point often have less symmetry than the defect. Where they split like nuclei by more than that, the group found is too low. A shell is the nuclei of one element that lie about as far from the defect's middle and whose principal values match within about 5% of the largest, by symmetry or by chance. Its values are their mean, and its place, neighbours and axis are those of one of them. Only the defect's own atoms, those with the most spin and the most strongly coupled are given, and none that lies nearly as close to the defect's image in the next cell. The values are for one frozen structure, whose spin can be gathered on fewer atoms than ESR finds. A real centre that hops or tunnels between like distortions shows their average, and one on another of the host's sites may differ.", "approximate_point_group": "C3v", "shells": [{"nucleus": "³¹P", "count": 1, "role": "the defect's own and the one with the most spin in HSE06", "place_Å": "0.00 0.00 1.24", "neighbours": "3 Ga at 2.23 Å and 1 Mg at 2.49 Å", "spin_on_each_atom": {"HSE06": 0.549, "DD-PBE0": 0.527, "r²SCAN": 0.492, "PBEsol": 0.428, "PBEsol on the mesh": 0.445}, "spin_in_its_sphere_in_HSE06": {"s": 0.013, "p": 0.328}, "isotropic_a_MHz": {"HSE06": 156, "DD-PBE0": 141, "r²SCAN": 206, "PBEsol": 151, "PBEsol on the mesh": 155}, "axial_b_MHz": {"HSE06": 216, "DD-PBE0": 208, "r²SCAN": 192, "PBEsol": 169, "PBEsol on the mesh": 175}, "principal_values_in_HSE06_MHz": [588, -59.8, -59.8], "axis_of_b_in_HSE06": "0.00 0.00 1.00"}, {"nucleus": "²⁵Mg", "count": 1, "role": "the defect's own", "place_Å": "0.00 0.00 -1.24", "from_the_nearest_atom_with_the_most_spin_Å": 2.49, "neighbours": "3 N at 1.99 Å and 1 P at 2.49 Å", "spin_on_each_atom": {"HSE06": 0.055, "DD-PBE0": 0.052, "r²SCAN": 0.048, "PBEsol": 0.045, "PBEsol on the mesh": 0.047}, "spin_in_its_sphere_in_HSE06": {"s": -0.003, "p": 0.006, "d": 0.007}, "isotropic_a_MHz": {"HSE06": 6.54, "DD-PBE0": 6.1, "r²SCAN": 4.45, "PBEsol": 2.66, "PBEsol on the mesh": 2.83}, "axial_b_MHz": {"HSE06": -1.75, "DD-PBE0": -1.66, "r²SCAN": -1.56, "PBEsol": -1.3, "PBEsol on the mesh": -1.35}, "principal_values_in_HSE06_MHz": [8.29, 8.29, 3.03], "axis_of_b_in_HSE06": "0.00 0.00 1.00", "quadrupole_coupling_eQVzz/h_MHz": {"HSE06": 23.2, "DD-PBE0": 22.6, "r²SCAN": 22.3, "PBEsol": 20.5, "PBEsol on the mesh": 20.7}, "η_in_HSE06": 0.0}, {"nucleus": "⁶⁹Ga", "count": 3, "place_Å": "1.82 -1.05 1.98", "from_the_nearest_atom_with_the_most_spin_Å": 2.23, "neighbours": "3 N at 1.92 to 1.95 Å and 1 P at 2.23 Å", "spin_on_each_atom": {"HSE06": 0.01, "DD-PBE0": 0.01, "r²SCAN": 0.007, "PBEsol": 0.011, "PBEsol on the mesh": 0.011}, "spin_in_its_sphere_in_HSE06": {"s": -0.002, "d": 0.006}, "isotropic_a_MHz": {"HSE06": -43.4, "DD-PBE0": -41.3, "r²SCAN": -45.1, "PBEsol": -28.8, "PBEsol on the mesh": -30.8}, "axial_b_MHz": {"HSE06": 3.59, "DD-PBE0": 3.48, "r²SCAN": 2.67, "PBEsol": 2.94, "PBEsol on the mesh": 3.19}, "principal_values_in_HSE06_MHz": [-47.4, -46.5, -36.2], "axis_of_b_in_HSE06": "0.85 -0.49 0.21", "quadrupole_coupling_eQVzz/h_MHz": {"HSE06": 11.7, "DD-PBE0": 11.2, "r²SCAN": 9.8, "PBEsol": 9.23, "PBEsol on the mesh": 9.58}, "η_in_HSE06": 0.91}, {"nucleus": "¹⁴N", "count": 3, "place_Å": "1.72 -0.99 -1.36", "from_the_nearest_atom_with_the_most_spin_Å": 3.28, "neighbours": "3 Ga at 1.91 to 1.93 Å and 1 Mg at 1.99 Å", "spin_on_each_atom": {"HSE06": 0.061, "DD-PBE0": 0.064, "r²SCAN": 0.068, "PBEsol": 0.069, "PBEsol on the mesh": 0.069}, "spin_in_its_sphere_in_HSE06": {"s": 0.003, "p": 0.044}, "isotropic_a_MHz": {"HSE06": 6.04, "DD-PBE0": 5.52, "r²SCAN": 7.2, "PBEsol": 4.15, "PBEsol on the mesh": 4.34}, "core's_part_of_a_in_HSE06_MHz": -3.24, "axial_b_MHz": {"HSE06": 3.29, "DD-PBE0": 3.4, "r²SCAN": 3.63, "PBEsol": 3.49, "PBEsol on the mesh": 3.46}, "principal_values_in_HSE06_MHz": [12.6, 2.76, 2.74], "axis_of_b_in_HSE06": "-0.60 0.35 0.72", "quadrupole_coupling_eQVzz/h_MHz": {"HSE06": -1.83, "DD-PBE0": -1.84, "r²SCAN": -1.87, "PBEsol": -1.82, "PBEsol on the mesh": -1.79}, "η_in_HSE06": 0.23}, {"nucleus": "¹⁴N", "count": 3, "place_Å": "1.62 -0.93 3.91", "from_the_nearest_atom_with_the_most_spin_Å": 3.26, "neighbours": "4 Ga at 1.95 to 1.96 Å", "spin_on_each_atom": {"HSE06": 0.046, "DD-PBE0": 0.047, "r²SCAN": 0.05, "PBEsol": 0.048, "PBEsol on the mesh": 0.048}, "spin_in_its_sphere_in_HSE06": {"s": 0.002, "p": 0.033}, "isotropic_a_MHz": {"HSE06": 5.18, "DD-PBE0": 4.79, "r²SCAN": 5.96, "PBEsol": 3.93, "PBEsol on the mesh": 4.28}, "core's_part_of_a_in_HSE06_MHz": -2.47, "axial_b_MHz": {"HSE06": 2.51, "DD-PBE0": 2.54, "r²SCAN": 2.69, "PBEsol": 2.48, "PBEsol on the mesh": 2.44}, "principal_values_in_HSE06_MHz": [10.2, 2.69, 2.64], "axis_of_b_in_HSE06": "0.40 -0.23 0.88", "quadrupole_coupling_eQVzz/h_MHz": {"HSE06": 0.36, "DD-PBE0": 0.36, "r²SCAN": 0.37, "PBEsol": 0.37, "PBEsol on the mesh": 0.35}, "η_in_HSE06": 0.17}, {"nucleus": "⁶⁹Ga", "count": 3, "caution": "Some of these results are doubtful; see the notes after them.", "place_Å": "1.66 -0.96 -3.29", "from_the_nearest_atom_with_the_most_spin_Å": 4.92, "neighbours": "4 N at 1.93 to 1.98 Å", "spin_on_each_atom": {"HSE06": 0.003, "DD-PBE0": 0.004, "r²SCAN": 0.004, "PBEsol": 0.005, "PBEsol on the mesh": 0.005}, "spin_in_its_sphere_in_HSE06": {"p": 0.003, "d": 0.002}, "isotropic_a_MHz": {"HSE06": -5.95, "DD-PBE0": -5.87, "r²SCAN": -8.11, "PBEsol": -3.66, "PBEsol on the mesh": -1.2}, "axial_b_MHz": {"HSE06": 2.66, "DD-PBE0": 2.89, "r²SCAN": 3.2, "PBEsol": 3.58, "PBEsol on the mesh": 3.47}, "principal_values_in_HSE06_MHz": [-8.66, -8.55, -0.63], "axis_of_b_in_HSE06": "0.21 -0.12 0.97", "quadrupole_coupling_eQVzz/h_MHz": {"HSE06": 9.24, "DD-PBE0": 9.13, "r²SCAN": 8.85, "PBEsol": 8.63, "PBEsol on the mesh": 8.59}, "η_in_HSE06": 0.55, "notes_on_the_results": {"caution": ["Between the one k-point and the mesh, PBEsol differs by over a third in this shell's largest hyperfine coupling, so every method is rough there."]}}, {"nucleus": "⁶⁹Ga", "count": 6, "place_Å": "3.21 -0.01 -0.66", "from_the_nearest_atom_with_the_most_spin_Å": 3.74, "neighbours": "4 N at 1.91 to 1.96 Å", "spin_on_each_atom": {"HSE06": -0.001, "DD-PBE0": -0.001, "r²SCAN": -0.001, "PBEsol": -0.001, "PBEsol on the mesh": -0.001}, "spin_in_its_sphere_in_HSE06": {"p": -0.001}, "isotropic_a_MHz": {"HSE06": -7.72, "DD-PBE0": -7.83, "r²SCAN": -9.9, "PBEsol": -8.95, "PBEsol on the mesh": -8.76}, "axial_b_MHz": {"HSE06": 0.25, "DD-PBE0": 0.26, "r²SCAN": 0.31, "PBEsol": 0.31, "PBEsol on the mesh": 0.3}, "principal_values_in_HSE06_MHz": [-8.12, -7.83, -7.21], "axis_of_b_in_HSE06": "0.72 -0.13 -0.69", "quadrupole_coupling_eQVzz/h_MHz": {"HSE06": -11.1, "DD-PBE0": -11.0, "r²SCAN": -10.8, "PBEsol": -10.6, "PBEsol on the mesh": -10.6}, "η_in_HSE06": 0.63}, {"nucleus": "⁶⁹Ga", "count": 6, "place_Å": "-1.61 2.77 4.54", "from_the_nearest_atom_with_the_most_spin_Å": 4.6, "neighbours": "4 N at 1.94 to 1.95 Å", "spin_on_each_atom": {"HSE06": 0.001, "DD-PBE0": 0.001, "r²SCAN": 0.001, "PBEsol": 0.001, "PBEsol on the mesh": 0.002}, "spin_in_its_sphere_in_HSE06": {"d": 0.001}, "isotropic_a_MHz": {"HSE06": -6.87, "DD-PBE0": -6.72, "r²SCAN": -8.72, "PBEsol": -6.02, "PBEsol on the mesh": -4.26}, "axial_b_MHz": {"HSE06": 0.83, "DD-PBE0": 0.87, "r²SCAN": 0.88, "PBEsol": 0.93, "PBEsol on the mesh": 0.98}, "principal_values_in_HSE06_MHz": [-7.87, -7.54, -5.21], "axis_of_b_in_HSE06": "0.92 -0.36 -0.17", "quadrupole_coupling_eQVzz/h_MHz": {"HSE06": 2.71, "DD-PBE0": 2.67, "r²SCAN": 2.57, "PBEsol": 2.47, "PBEsol on the mesh": 2.49}, "η_in_HSE06": 0.21}], "agreement_between_methods": {"about": "Each is against HSE06. The overlap is 1 − Σ|s − s′|/Σ(|s| + |s′|) over all atoms, and is 1 where their spins are the same. The counts and the mean are over the shells above that have a principal value of 5 MHz or more in HSE06, and the mean is of the changes' sizes, in the principal value whose axis lies nearest to that of HSE06's largest.", "DD-PBE0": {"overlap_of_the_atoms'_spins": 0.98, "shells_with_the_same_sign_of_a": "8 of 8", "same_strongest_shell": true, "mean_change_in_the_largest_principal_value_percent": 3}, "r²SCAN": {"overlap_of_the_atoms'_spins": 0.93, "shells_with_the_same_sign_of_a": "8 of 8", "same_strongest_shell": true, "mean_change_in_the_largest_principal_value_percent": 18}, "PBEsol": {"overlap_of_the_atoms'_spins": 0.87, "shells_with_the_same_sign_of_a": "8 of 8", "same_strongest_shell": true, "mean_change_in_the_largest_principal_value_percent": 21}}, "host_crystal": {"space_group": "P6_3mc", "primitive_cell_Å": ["3.1839 0.0000 0.0000", "-1.5920 2.7574 0.0000", "0.0000 0.0000 5.1846"], "supercell_matrix": [[3, -1, 1], [-2, -3, 2], [1, -2, -2]], "nearest_image_Å": 12.6}, "run_times": ["a rough start in PBEsol or PBEsol+U, an HSE06 relaxation, and the couplings in HSE06 and then in the three other methods, and in PBEsol on a mesh, in VASP (156 atoms): 4,716 s on 32 vCPUs (Intel Xeon)."]}